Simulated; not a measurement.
{"material": "TaMoN on AlGaAs₂(110)", "family": "metallic compounds on III–V and II–VI semiconductors", "design": {"semiconductor": "AlGaAs2", "face": "(110)", "contact": "TaMoN"}, "name": "TaMoN on AlGaAs₂(110)", "semiconductor": "AlGaAs2", "semiconductor_face": "(110)", "contact": "TaMoN", "contact_structure": "relaxed from COD 1525430", "contact_space_group": "P4/nmm", "spin": "none, so any magnetic order is left out", "terminating_element": null, "segregated_element": null, "method": "Periodic cells of alternating semiconductor and contact, each with two interfaces and its own orientation of the contact, which takes the strain. The learned potential PET-MAD chose each cell's endings and arrangement. Our DFT code then relaxed all but the semiconductor's middle in r²SCAN (PAW, 480 eV). A barrier joins r²SCAN's Fermi level to the bulk's HSE06 band edges through the electrostatic potential in that middle, with spin–orbit coupling in the valence edge. It and the interface energy are means of the cell's two interfaces. The interface energy is against the bulk semiconductor and the strained contact, whose strain energy is the learned potential's, at the chemical potentials given, which are in the middle of any range that is left free, and against the pure element for any added atoms. That with no reservoir has each cell at the potentials that favour it least, of those that the two crystals allow with the difference between the two mixed elements held as given. A relaxation has settled once its forces are under 0.12 eV/Å and the next step promises under 0.03 eV, or once they are under 0.35 eV/Å and two steps have gained under 0.03 eV.", "check_against_measurements": {"summary": "This method failed its comparison with measurements on such contacts. Against 47 published barriers of cleanly laid contacts on III–V crystals, nearly all pure metals and two on an antimony-covered face, it was 0.30 eV off (root mean square), and 0.19 eV too low on average. The difference between two contacts on one crystal was 0.22 eV off, which is worse than the 0.17 eV of predicting none, though the difference between two semiconductors under one metal did beat that. These compounds, the ordered alloys and interface energies are unchecked. So these values are this method's, and aren't known to be a real contact's.", "properties": {}}, "notes": ["with one cell, the barrier is that of the arrangement found, and another search could give a different one", "arsenic's chemical potential is against its layers as r²SCAN relaxed them, which lie much further apart than in grey arsenic", "every interface is clean and at 0 K; the search lets the outer 3 to 4 Å of each crystal mix, which for a reactive metal can take up most or all of the contact, as that may be only 11 Å thick", "the search is short and can miss the lowest arrangement, and the barriers have no image lowering or band bending", "the k-mesh is shifted to leave out the zone's centre, so states at a band's very edge aren't sampled; a negative barrier means that the Fermi level lies in the band, and its size is rough", "VASP supplied the band edges' small steps from the k-mesh to the true extrema, and the spin–orbit shift", "the two mixed elements' chemical potentials differ as the energies of formation of AlAs and GaAs do, or as nearly as the contact allows", "AlGaAs₂ is an ordered crystal, which stands for the alloy with equal parts", "a parent compound's calculated gap is 0.2 to 0.4 eV too narrow, so this crystal's is probably narrower than the real alloy's"], "electron_barrier_eV": 0.87, "hole_barrier_eV": 0.87, "hse06_band_gap_eV": 1.74, "interface_energy_J_per_m2": 0.71, "interface_energy_with_no_reservoir_J_per_m2": 2.39, "values_are": "means over the cells", "cells_without_a_result": 0, "barrier_standard_error_eV": 0.14, "barrier_standard_error_is": "from the 0.14 eV by which such a contact's cells usually scatter", "chemical_potentials_against_the_elements_eV": {"Al": -0.79, "Ga": -0.45, "As": -0.45, "Ta": -0.89, "Mo": -0.89, "N": -0.89}, "cells": [{"contact_face": "(001)", "contact_strains_percent": [3.1, -2.9], "area_angstrom2": 113.8, "formula": "Al35As77Ga40Mo48N73Ta72", "electron_barrier_eV": 0.87, "hole_barrier_eV": 0.87, "interface_energy_J_per_m2": 0.71, "rough_electron_barriers_at_the_semiconductors_upper_and_lower_faces_from_the_field_in_its_middle_eV": [0.78, 0.96], "k_mesh": [4, 2, 1], "largest_force_eV_per_angstrom": 0.105, "relaxation_settled": true, "thickest_mixed_layer_angstrom": 0.0, "contact_atoms": 193, "contact_atoms_over_3.6_angstrom_from_the_semiconductors": 144, "structure_from_the_learned_potential": {"lattice_angstrom": [[-8.029, 5.667, 0.0], [-4.015, -11.333, 0.0], [2.243, -5.186, 51.234]], "species": ["Ta", "Ta", "Ta", "Ta", "Ta", "Ta", "Ta", "Ta", "Ta", "Ta", "Ta", "Ta", "N", "N", "N", "N", "N", "N", "N", "N", "N", "N", "N", "N", "N", "N", "N", "N", "N", "N", "N", "N", "N", "N", "N", "N", "Ta", "Ta", "Ta", "Ta", "Ta", "Ta", "Ta", "Ta", "Ta", "Ta", "Ta", "Ta", "As", "N", "As", "Ga", "As", "As", "As", "Ga", "Ga", "Ga", "Ga", "Al", "As", "Al", "Al", "Al", "As", "Al", "As", "As", "As", "As", "As", "As", "As", "As", "Ga", "Ga", "Ga", "Ga", "Ga", "Al", "Al", "Al", "Al", "Al", "As", "As", "As", "As", "As", "Ga", "As", "Ga", "As", "Ga", "As", "Ga", "As", "Ga", "As", "Al", "Al", "Al", "Al", "Al", "As", "As", "As", "As", "As", "Ga", "As", "Ga", "As", "Ga", "As", "Ga", "As", "Ga", "As", "Al", "Al", "Al", "Al", "Al", "As", "As", "As", "As", "As", "Ga", "As", "Ga", "As", "Ga", "As", "Ga", "As", "Ga", "As", "Al", "Al", "Al", "Al", "Al", "As", "As", "As", "As", "As", "Ga", "As", "Ga", "As", "Ga", "As", "Ga", "As", "Ga", "As", "As", "As", "As", "As", "As", "Al", "Al", "Al", "Al", "Al", "Ga", "Ga", "Ga", "Ga", "Ga", "As", "As", "As", "As", "As", "As", "As", "As", "Al", "Al", "Al", "As", "As", "Al", "Al", "Ga", "Ga", "Ga", "As", "As", "As", "Ga", "As", "As", "Ga", "As", "As", "Ta", "Ta", "Ta", "Ta", "Ta", "Ta", "Ta", "Ta", "Ta", "Ta", "Ta", "Ta", "N", "N", "N", "N", "N", "N", "N", "N", "N", "N", "N", "N", "N", "N", "N", "N", "N", "N", "N", "N", "N", "N", "N", "N", "Ta", "Ta", "Ta", "Ta", "Ta", "Ta", "Ta", "Ta", "Ta", "Ta", "Ta", "Ta", "Mo", "Mo", "Mo", "Mo", "Mo", "Mo", "Mo", "Mo", "Mo", "Mo", "Mo", "Mo", "Mo", "Mo", "Mo", "Mo", "Mo", "Mo", "Mo", "Mo", "Mo", "Mo", "Mo", "Mo", "Ta", "Ta", "Ta", "Ta", "Ta", "Ta", "Ta", "Ta", "Ta", "Ta", "Ta", "Ta", "N", "N", "N", "N", "N", "N", "N", "N", "N", "N", "N", "N", "N", "N", "N", "N", "N", "N", "N", "N", "N", "N", "N", "N", "Ta", "Ta", "Ta", "Ta", "Ta", "Ta", "Ta", "Ta", "Ta", "Ta", "Ta", "Ta", "Mo", "Mo", "Mo", "Mo", "Mo", "Mo", "Mo", "Mo", "Mo", "Mo", "Mo", "Mo", "Mo", "Mo", "Mo", "Mo", "Mo", "Mo", "Mo", "Mo", "Mo", "Mo", "Mo", "Mo"], "cartesian_positions_angstrom": [[-2.208, -3.648, -19.118], [-9.194, -4.571, -19.091], [-4.204, 0.128, -19.075], [-7.223, 1.075, -19.064], [-1.172, -0.79, -19.054], [-7.17, -8.338, -19.059], [-6.217, 3.936, -19.045], [-4.186, -9.296, -19.04], [-5.174, -2.685, -19.025], [-6.138, -5.536, -19.022], [-8.17, -1.743, -19.002], [-3.182, -6.452, -19.006], [-2.185, 1.099, -18.809], [-8.199, -6.466, -18.796], [-5.183, 2.047, -18.761], [-5.168, -7.422, -18.779], [-10.206, -2.682, -18.723], [-7.162, -3.645, -18.706], [-3.183, -1.73, -18.715], [-9.206, 0.121, -18.702], [-4.198, -4.588, -18.704], [-8.201, 2.995, -18.691], [-11.213, -5.518, -18.68], [-6.198, -0.799, -18.648], [-2.213, -3.634, -17.032], [-9.144, -4.569, -16.914], [-7.228, 1.116, -16.883], [-4.159, 0.171, -16.867], [-5.18, -2.657, -16.822], [-6.147, -5.556, -16.826], [-1.214, -0.784, -16.827], [-4.201, -9.295, -16.798], [-6.201, 3.926, -16.788], [-8.187, -1.776, -16.757], [-7.19, -8.353, -16.748], [-3.137, -6.465, -16.714], [-8.186, -6.514, -16.697], [-2.161, 1.102, -16.646], [-5.25, 2.026, -16.624], [-10.18, -2.716, -16.586], [-8.282, 3.032, -16.54], [-7.156, -3.663, -16.499], [-3.216, -1.778, -16.444], [-9.192, 0.204, -16.389], [-11.099, -5.481, -16.382], [-6.151, -0.708, -16.329], [-5.185, -7.393, -16.256], [-4.104, -4.536, -16.233], [-2.034, -3.579, -14.48], [-5.454, -7.511, -14.444], [-10.168, -3.884, -14.19], [-8.322, -5.614, -14.166], [-5.753, 1.361, -14.121], [-6.241, -3.983, -14.081], [-2.183, 0.913, -14.085], [-7.85, -0.085, -14.076], [-4.129, -0.649, -14.04], [-8.085, 5.328, -14.009], [-4.445, -5.821, -13.932], [-5.965, -8.267, -12.761], [-8.044, -7.033, -12.166], [-1.994, -2.874, -12.026], [-5.917, 2.762, -12.011], [-10.106, -2.746, -12.01], [-8.051, -1.374, -12.017], [-6.076, -2.822, -11.936], [-7.956, 4.129, -11.939], [-4.021, -6.983, -11.87], [-4.032, -1.556, -11.835], [-1.996, 1.552, -10.271], [-10.043, -4.26, -10.077], [-1.986, -4.259, -10.018], [-5.973, 1.379, -10.013], [-6.078, -4.279, -9.991], [-8.052, -5.733, -10.056], [-0.071, 0.063, -10.026], [-8.013, 0.008, -9.987], [-3.899, 0.057, -9.979], [-4.024, -5.622, -9.895], [-6.026, -8.572, -8.116], [-10.038, -2.853, -8.046], [-6.027, 2.84, -8.033], [-6.023, -2.824, -8.019], [-1.99, -2.814, -8.019], [-8.028, 4.268, -8.038], [-8.023, -7.119, -8.033], [-4.0, -1.421, -8.018], [-8.034, -1.435, -8.015], [-4.027, -7.126, -7.986], [-8.029, -5.667, -6.022], [-6.022, 1.422, -6.022], [-8.029, 0.0, -6.022], [-10.037, -4.245, -6.022], [-4.015, -5.667, -6.022], [-6.022, -9.911, -6.022], [-4.015, 0.0, -6.022], [-6.022, -4.245, -6.022], [0.0, 0.0, -6.022], [-2.007, -4.245, -6.022], [-6.022, 2.833, -4.015], [-10.037, -2.833, -4.015], [-6.022, -8.5, -4.015], [-6.022, -2.833, -4.015], [-2.007, -2.833, -4.015], [-8.029, -7.089, -4.015], [-8.029, -1.422, -4.015], [-4.015, -7.089, -4.015], [-4.015, -1.422, -4.015], [-8.029, 4.245, -4.015], [-8.029, -5.667, -2.007], [-6.022, 1.422, -2.007], [-8.029, 0.0, -2.007], [-10.037, -4.245, -2.007], [-4.015, -5.667, -2.007], [-6.022, -9.911, -2.007], [-4.015, 0.0, -2.007], [-6.022, -4.245, -2.007], [0.0, 0.0, -2.007], [-2.007, -4.245, -2.007], [-6.022, 2.833, 0.0], [-10.037, -2.833, 0.0], [-6.022, -8.5, 0.0], [-6.022, -2.833, 0.0], [-2.007, -2.833, 0.0], [-8.029, -7.089, 0.0], [-8.029, -1.422, 0.0], [-4.015, -7.089, 0.0], [-4.015, -1.422, 0.0], [-8.029, 4.245, 0.0], [-8.029, -5.667, 2.007], [-6.022, 1.422, 2.007], [-8.029, 0.0, 2.007], [-10.037, -4.245, 2.007], [-4.015, -5.667, 2.007], [-6.022, -9.911, 2.007], [-4.015, 0.0, 2.007], [-6.022, -4.245, 2.007], [0.0, 0.0, 2.007], [-2.007, -4.245, 2.007], [-6.022, 2.833, 4.015], [-10.037, -2.833, 4.015], [-6.022, -8.5, 4.015], [-6.022, -2.833, 4.015], [-2.007, -2.833, 4.015], [-8.029, -7.089, 4.015], [-8.029, -1.422, 4.015], [-4.015, -7.089, 4.015], [-4.015, -1.422, 4.015], [-8.029, 4.245, 4.015], [-8.029, -5.667, 6.022], [-6.022, 1.422, 6.022], [-8.029, 0.0, 6.022], [-10.037, -4.245, 6.022], [-4.015, -5.667, 6.022], [-6.022, -9.911, 6.022], [-4.015, 0.0, 6.022], [-6.022, -4.245, 6.022], [0.0, 0.0, 6.022], [-2.007, -4.245, 6.022], [-8.02, 4.226, 8.013], [-4.048, -1.446, 8.016], [-8.036, -1.422, 8.026], [-4.025, -7.106, 8.042], [-8.01, -7.079, 8.041], [-5.996, 2.851, 8.013], [-2.031, -2.827, 8.023], [-6.026, -8.514, 8.028], [-6.046, -2.859, 8.048], [-10.033, -2.856, 8.061], [-8.022, 0.131, 9.918], [-7.992, 5.685, 9.977], [-4.044, -0.034, 10.009], [-4.099, -5.677, 10.042], [-7.985, -5.72, 10.092], [-2.014, 1.323, 9.981], [-2.09, -4.283, 10.009], [-5.987, 1.467, 10.035], [-9.973, -4.277, 10.103], [-6.056, -4.213, 10.122], [-8.075, 4.154, 11.863], [-8.037, -1.206, 11.921], [-4.095, -7.231, 11.941], [-9.985, -2.65, 11.935], [-2.085, -2.823, 11.933], [-6.006, -8.704, 12.007], [-4.048, -1.376, 12.058], [-7.949, -7.23, 12.061], [-6.105, -2.699, 12.082], [-6.039, 2.81, 12.093], [-0.514, -0.713, 14.091], [-7.933, -0.164, 14.103], [-7.182, -6.202, 14.165], [-3.733, -4.279, 14.171], [-9.328, 2.033, 14.189], [-1.936, 1.389, 14.183], [-4.028, -0.215, 14.226], [-6.633, -3.801, 14.221], [-5.88, 1.512, 14.233], [-4.161, -6.702, 14.346], [-9.86, -3.128, 14.34], [-10.148, -5.529, 14.362], [-2.009, -5.053, 16.329], [-8.011, -3.135, 16.342], [-3.91, -10.74, 16.425], [-5.0, -4.094, 16.401], [-0.933, -2.23, 16.45], [-5.954, -6.988, 16.474], [-6.913, -0.242, 16.536], [-2.96, -7.884, 16.548], [-8.921, -6.008, 16.609], [-2.943, 1.508, 16.65], [-5.956, 2.494, 16.689], [-3.949, -1.283, 16.718], [-5.953, -2.188, 16.849], [-7.956, -7.93, 16.855], [-2.938, -3.14, 16.906], [-9.007, -1.263, 16.917], [-6.968, -5.034, 16.93], [-7.982, 1.574, 16.93], [-6.965, 4.361, 16.94], [-1.91, -0.361, 16.945], [-4.917, -8.838, 16.95], [-3.968, -5.95, 16.97], [-9.95, -4.105, 17.003], [-4.944, 0.621, 17.004], [-6.973, -0.329, 18.769], [-5.965, -6.94, 18.775], [-3.94, -10.719, 18.786], [-1.949, -5.048, 18.799], [-7.952, -3.149, 18.808], [-0.939, -2.225, 18.816], [-2.924, 1.554, 18.814], [-4.959, -4.089, 18.824], [-8.963, -6.009, 18.82], [-2.944, -7.873, 18.829], [-5.952, 2.505, 18.847], [-3.946, -1.271, 18.849], [-8.981, -1.27, 19.091], [-5.978, -2.224, 19.098], [-6.953, -5.033, 19.112], [-2.945, -3.175, 19.119], [-3.954, -5.974, 19.125], [-8.003, 1.553, 19.126], [-7.94, -7.879, 19.131], [-1.904, -0.341, 19.135], [-4.923, -8.817, 19.132], [-6.972, 4.395, 19.14], [-9.955, -4.093, 19.147], [-4.959, 0.611, 19.186], [-2.938, 1.562, 20.998], [-3.948, -10.715, 21.002], [-8.966, -5.99, 21.002], [-3.949, -1.276, 21.006], [-0.94, -2.22, 21.008], [-5.964, 2.507, 21.003], [-4.958, -4.103, 21.007], [-1.947, -5.051, 21.004], [-6.973, -0.331, 20.992], [-5.954, -6.933, 20.993], [-2.944, -7.878, 21.005], [-7.962, -3.157, 21.0], [-4.955, -8.825, 22.506], [-9.97, -4.103, 22.509], [-6.96, -5.049, 22.508], [-1.939, -0.326, 22.51], [-6.959, 4.396, 22.509], [-7.962, -7.88, 22.507], [-2.948, -3.161, 22.511], [-7.967, 1.559, 22.509], [-4.955, 0.617, 22.509], [-3.951, -5.993, 22.509], [-8.967, -1.27, 22.506], [-5.961, -2.215, 22.508], [-2.943, 1.566, 24.351], [-3.945, -10.711, 24.352], [-8.963, -5.989, 24.354], [-3.946, -1.266, 24.354], [-0.935, -2.212, 24.353], [-5.952, 2.509, 24.352], [-4.951, -4.102, 24.355], [-1.94, -5.046, 24.354], [-6.956, -0.323, 24.352], [-5.953, -6.934, 24.353], [-2.943, -7.879, 24.355], [-7.961, -3.156, 24.354], [-4.95, -8.823, 24.694], [-9.968, -4.101, 24.696], [-6.957, -5.046, 24.695], [-1.94, -0.323, 24.694], [-6.956, 4.398, 24.693], [-7.961, -7.88, 24.693], [-2.944, -3.157, 24.695], [-7.96, 1.565, 24.693], [-4.949, 0.621, 24.695], [-3.947, -5.991, 24.697], [-8.965, -1.269, 24.694], [-5.952, -2.213, 24.694], [-2.943, 1.566, 26.624], [-3.948, -10.712, 26.623], [-8.965, -5.99, 26.625], [-3.947, -1.266, 26.626], [-0.937, -2.211, 26.618], [-5.955, 2.511, 26.622], [-4.952, -4.1, 26.626], [-1.939, -5.045, 26.623], [-6.959, -0.322, 26.624], [-5.955, -6.934, 26.63], [-2.944, -7.878, 26.628], [-7.962, -3.156, 26.622], [-4.953, -8.822, 26.96], [-9.969, -4.099, 26.961], [-6.958, -5.043, 26.962], [-1.941, -0.32, 26.958], [-6.959, 4.401, 26.956], [-7.962, -7.88, 26.96], [-2.946, -3.156, 26.958], [-7.963, 1.567, 26.956], [-4.95, 0.624, 26.962], [-3.948, -5.988, 26.964], [-8.967, -1.267, 26.96], [-5.957, -2.211, 26.962], [-2.947, 1.573, 28.812], [-3.948, -10.705, 28.808], [-8.964, -5.99, 28.81], [-3.954, -1.267, 28.812], [-0.942, -2.21, 28.799], [-5.953, 2.511, 28.806], [-4.955, -4.102, 28.814], [-1.948, -5.045, 28.808], [-6.959, -0.324, 28.808], [-5.958, -6.933, 28.819], [-2.954, -7.876, 28.815], [-7.967, -3.157, 28.809], [-4.944, -8.815, 30.331], [-9.975, -4.103, 30.314], [-6.961, -5.053, 30.319], [-1.938, -0.317, 30.299], [-6.95, 4.405, 30.296], [-7.967, -7.87, 30.334], [-2.952, -3.158, 30.316], [-7.962, 1.567, 30.297], [-4.955, 0.625, 30.322], [-3.955, -5.99, 30.335], [-8.978, -1.267, 30.308], [-5.96, -2.212, 30.323]]}, "structure_relaxed_in_r2scan": {"lattice_angstrom": [[-8.029, 5.667, 0.0], [-4.015, -11.333, 0.0], [2.215, -5.282, 51.206]], "species": ["Ta", "Ta", "Ta", "Ta", "Ta", "Ta", "Ta", "Ta", "Ta", "Ta", "Ta", "Ta", "N", "N", "N", "N", "N", "N", "N", "N", "N", "N", "N", "N", "N", "N", "N", "N", "N", "N", "N", "N", "N", "N", "N", "N", "Ta", "Ta", "Ta", "Ta", "Ta", "Ta", "Ta", "Ta", "Ta", "Ta", "Ta", "Ta", "As", "N", "As", "Ga", "As", "As", "As", "Ga", "Ga", "Ga", "Ga", "Al", "As", "Al", "Al", "Al", "As", "Al", "As", "As", "As", "As", "As", "As", "As", "As", "Ga", "Ga", "Ga", "Ga", "Ga", "Al", "Al", "Al", "Al", "Al", "As", "As", "As", "As", "As", "Ga", "As", "Ga", "As", "Ga", "As", "Ga", "As", "Ga", "As", "Al", "Al", "Al", "Al", "Al", "As", "As", "As", "As", "As", "Ga", "As", "Ga", "As", "Ga", "As", "Ga", "As", "Ga", "As", "Al", "Al", "Al", "Al", "Al", "As", "As", "As", "As", "As", "Ga", "As", "Ga", "As", "Ga", "As", "Ga", "As", "Ga", "As", "Al", "Al", "Al", "Al", "Al", "As", "As", "As", "As", "As", "Ga", "As", "Ga", "As", "Ga", "As", "Ga", "As", "Ga", "As", "As", "As", "As", "As", "As", "Al", "Al", "Al", "Al", "Al", "Ga", "Ga", "Ga", "Ga", "Ga", "As", "As", "As", "As", "As", "As", "As", "As", "Al", "Al", "Al", "As", "As", "Al", "Al", "Ga", "Ga", "Ga", "As", "As", "As", "Ga", "As", "As", "Ga", "As", "As", "Ta", "Ta", "Ta", "Ta", "Ta", "Ta", "Ta", "Ta", "Ta", "Ta", "Ta", "Ta", "N", "N", "N", "N", "N", "N", "N", "N", "N", "N", "N", "N", "N", "N", "N", "N", "N", "N", "N", "N", "N", "N", "N", "N", "Ta", "Ta", "Ta", "Ta", "Ta", "Ta", "Ta", "Ta", "Ta", "Ta", "Ta", "Ta", "Mo", "Mo", "Mo", "Mo", "Mo", "Mo", "Mo", "Mo", "Mo", "Mo", "Mo", "Mo", "Mo", "Mo", "Mo", "Mo", "Mo", "Mo", "Mo", "Mo", "Mo", "Mo", "Mo", "Mo", "Ta", "Ta", "Ta", "Ta", "Ta", "Ta", "Ta", "Ta", "Ta", "Ta", "Ta", "Ta", "N", "N", "N", "N", "N", "N", "N", "N", "N", "N", "N", "N", "N", "N", "N", "N", "N", "N", "N", "N", "N", "N", "N", "N", "Ta", "Ta", "Ta", "Ta", "Ta", "Ta", "Ta", "Ta", "Ta", "Ta", "Ta", "Ta", "Mo", "Mo", "Mo", "Mo", "Mo", "Mo", "Mo", "Mo", "Mo", "Mo", "Mo", "Mo", "Mo", "Mo", "Mo", "Mo", "Mo", "Mo", "Mo", "Mo", "Mo", "Mo", "Mo", "Mo"], "cartesian_positions_angstrom": [[-2.195, -3.53, -19.096], [-9.201, -4.466, -19.039], [-4.188, 0.237, -19.033], [-7.204, 1.196, -19.034], [-1.144, -0.684, -19.029], [-7.133, -8.221, -18.991], [-6.205, 4.042, -18.973], [-4.165, -9.174, -18.992], [-5.138, -2.567, -19.004], [-6.093, -5.412, -18.991], [-8.156, -1.62, -18.97], [-3.173, -6.341, -18.983], [-2.168, 1.197, -18.8], [-8.164, -6.348, -18.799], [-5.156, 2.158, -18.73], [-5.147, -7.301, -18.704], [-10.176, -2.556, -18.697], [-7.163, -3.535, -18.691], [-3.144, -1.609, -18.701], [-9.194, 0.251, -18.693], [-4.155, -4.453, -18.67], [-8.198, 3.084, -18.661], [-11.206, -5.4, -18.628], [-6.179, -0.681, -18.625], [-2.194, -3.504, -16.998], [-9.109, -4.461, -16.865], [-7.244, 1.242, -16.832], [-4.112, 0.263, -16.804], [-5.137, -2.552, -16.785], [-6.114, -5.415, -16.782], [-1.205, -0.67, -16.822], [-4.188, -9.176, -16.749], [-6.184, 4.012, -16.718], [-8.203, -1.651, -16.72], [-7.174, -8.23, -16.727], [-3.088, -6.362, -16.692], [-8.22, -6.382, -16.69], [-2.157, 1.236, -16.669], [-5.265, 2.077, -16.586], [-10.153, -2.64, -16.542], [-8.294, 3.16, -16.479], [-7.077, -3.485, -16.532], [-3.196, -1.684, -16.388], [-9.174, 0.352, -16.407], [-11.08, -5.382, -16.395], [-6.122, -0.595, -16.357], [-5.162, -7.264, -16.25], [-4.067, -4.442, -16.242], [-2.041, -3.544, -14.484], [-5.447, -7.445, -14.447], [-10.229, -3.937, -14.158], [-8.284, -5.572, -14.117], [-5.763, 1.356, -14.118], [-6.275, -3.939, -14.064], [-2.151, 0.927, -14.076], [-7.851, -0.256, -14.131], [-4.128, -0.571, -14.006], [-8.079, 5.346, -13.995], [-4.468, -5.745, -13.936], [-5.962, -8.243, -12.783], [-8.048, -7.037, -12.143], [-1.998, -2.876, -12.026], [-5.928, 2.755, -12.032], [-10.126, -2.741, -12.016], [-8.058, -1.402, -12.005], [-6.074, -2.823, -11.913], [-7.962, 4.122, -11.937], [-4.032, -6.953, -11.884], [-4.032, -1.552, -11.825], [-2.006, 1.562, -10.283], [-10.06, -4.256, -10.074], [-1.994, -4.26, -10.009], [-5.98, 1.378, -10.022], [-6.082, -4.284, -9.974], [-8.063, -5.723, -10.05], [-0.081, 0.064, -10.031], [-8.019, 0.012, -9.991], [-3.905, 0.057, -9.976], [-4.033, -5.615, -9.887], [-6.032, -8.567, -8.118], [-10.04, -2.849, -8.045], [-6.028, 2.837, -8.036], [-6.025, -2.819, -8.014], [-1.99, -2.81, -8.017], [-8.024, 4.273, -8.037], [-8.03, -7.112, -8.027], [-4.003, -1.418, -8.01], [-8.036, -1.429, -8.014], [-4.032, -7.124, -7.983], [-8.029, -5.667, -6.022], [-6.022, 1.422, -6.022], [-8.029, 0.0, -6.022], [-10.037, -4.245, -6.022], [-4.015, -5.667, -6.022], [-6.022, -9.911, -6.022], [-4.015, 0.0, -6.022], [-6.022, -4.245, -6.022], [0.0, 0.0, -6.022], [-2.007, -4.245, -6.022], [-6.022, 2.833, -4.015], [-10.037, -2.833, -4.015], [-6.022, -8.5, -4.015], [-6.022, -2.833, -4.015], [-2.007, -2.833, -4.015], [-8.029, -7.089, -4.015], [-8.029, -1.422, -4.015], [-4.015, -7.089, -4.015], [-4.015, -1.422, -4.015], [-8.029, 4.245, -4.015], [-8.029, -5.667, -2.007], [-6.022, 1.422, -2.007], [-8.029, 0.0, -2.007], [-10.037, -4.245, -2.007], [-4.015, -5.667, -2.007], [-6.022, -9.911, -2.007], [-4.015, 0.0, -2.007], [-6.022, -4.245, -2.007], [0.0, 0.0, -2.007], [-2.007, -4.245, -2.007], [-6.022, 2.833, 0.0], [-10.037, -2.833, 0.0], [-6.022, -8.5, 0.0], [-6.022, -2.833, 0.0], [-2.007, -2.833, 0.0], [-8.029, -7.089, 0.0], [-8.029, -1.422, 0.0], [-4.015, -7.089, 0.0], [-4.015, -1.422, 0.0], [-8.029, 4.245, 0.0], [-8.029, -5.667, 2.007], [-6.022, 1.422, 2.007], [-8.029, 0.0, 2.007], [-10.037, -4.245, 2.007], [-4.015, -5.667, 2.007], [-6.022, -9.911, 2.007], [-4.015, 0.0, 2.007], [-6.022, -4.245, 2.007], [0.0, 0.0, 2.007], [-2.007, -4.245, 2.007], [-6.022, 2.833, 4.015], [-10.037, -2.833, 4.015], [-6.022, -8.5, 4.015], [-6.022, -2.833, 4.015], [-2.007, -2.833, 4.015], [-8.029, -7.089, 4.015], [-8.029, -1.422, 4.015], [-4.015, -7.089, 4.015], [-4.015, -1.422, 4.015], [-8.029, 4.245, 4.015], [-8.029, -5.667, 6.022], [-6.022, 1.422, 6.022], [-8.029, 0.0, 6.022], [-10.037, -4.245, 6.022], [-4.015, -5.667, 6.022], [-6.022, -9.911, 6.022], [-4.015, 0.0, 6.022], [-6.022, -4.245, 6.022], [0.0, 0.0, 6.022], [-2.007, -4.245, 6.022], [-8.012, 4.232, 8.01], [-4.04, -1.446, 8.003], [-8.031, -1.419, 8.017], [-4.02, -7.098, 8.035], [-8.007, -7.076, 8.035], [-5.992, 2.848, 8.017], [-2.02, -2.824, 8.025], [-6.019, -8.51, 8.029], [-6.042, -2.854, 8.047], [-10.027, -2.848, 8.062], [-8.012, 0.107, 9.935], [-7.984, 5.696, 9.973], [-4.043, -0.042, 9.999], [-4.087, -5.668, 10.036], [-7.981, -5.724, 10.089], [-2.016, 1.321, 9.974], [-2.068, -4.282, 10.006], [-5.984, 1.458, 10.032], [-9.969, -4.27, 10.101], [-6.052, -4.214, 10.113], [-8.034, 4.161, 11.854], [-8.039, -1.226, 11.941], [-4.1, -7.213, 11.934], [-9.997, -2.659, 11.962], [-2.043, -2.812, 11.927], [-5.993, -8.719, 12.015], [-4.043, -1.41, 12.028], [-7.933, -7.235, 12.054], [-6.104, -2.731, 12.104], [-6.014, 2.784, 12.113], [-0.472, -0.739, 14.095], [-8.022, -0.16, 14.142], [-7.258, -6.197, 14.178], [-3.772, -4.246, 14.193], [-9.38, 2.098, 14.21], [-1.925, 1.322, 14.153], [-3.973, -0.261, 14.202], [-6.649, -3.798, 14.25], [-5.886, 1.441, 14.195], [-4.143, -6.69, 14.343], [-9.931, -3.089, 14.398], [-10.075, -5.528, 14.364], [-2.001, -5.007, 16.422], [-8.02, -3.064, 16.375], [-3.901, -10.747, 16.481], [-4.991, -4.082, 16.439], [-0.911, -2.195, 16.42], [-5.959, -6.938, 16.485], [-7.009, -0.304, 16.602], [-2.998, -7.831, 16.57], [-8.951, -5.989, 16.655], [-2.89, 1.601, 16.646], [-5.988, 2.524, 16.609], [-3.947, -1.249, 16.736], [-5.937, -2.166, 16.847], [-7.968, -7.906, 16.85], [-2.929, -3.108, 16.903], [-9.021, -1.219, 16.944], [-7.006, -5.007, 16.902], [-7.986, 1.6, 16.896], [-6.98, 4.397, 16.946], [-1.91, -0.33, 16.904], [-4.912, -8.823, 16.917], [-3.977, -5.92, 16.969], [-9.963, -4.07, 17.01], [-4.957, 0.652, 16.955], [-6.964, -0.292, 18.791], [-5.962, -6.911, 18.772], [-3.929, -10.676, 18.778], [-1.958, -5.024, 18.772], [-7.979, -3.128, 18.771], [-0.949, -2.197, 18.798], [-2.937, 1.571, 18.806], [-4.955, -4.055, 18.792], [-8.984, -5.976, 18.838], [-2.958, -7.842, 18.822], [-5.964, 2.542, 18.812], [-3.955, -1.248, 18.87], [-8.99, -1.24, 19.116], [-5.995, -2.209, 19.092], [-6.958, -5.005, 19.101], [-2.928, -3.139, 19.118], [-3.971, -5.942, 19.131], [-7.999, 1.59, 19.115], [-7.949, -7.857, 19.097], [-1.898, -0.307, 19.11], [-4.936, -8.797, 19.126], [-7.004, 4.415, 19.138], [-9.962, -4.063, 19.147], [-4.968, 0.655, 19.131], [-2.947, 1.59, 20.979], [-3.953, -10.687, 20.995], [-8.975, -5.975, 20.996], [-3.958, -1.238, 20.991], [-0.946, -2.19, 21.004], [-5.963, 2.534, 20.984], [-4.959, -4.065, 20.992], [-1.949, -5.022, 20.992], [-6.972, -0.301, 20.986], [-5.97, -6.909, 20.98], [-2.958, -7.848, 21.002], [-7.968, -3.127, 20.99], [-4.964, -8.796, 22.505], [-9.98, -4.075, 22.506], [-6.967, -5.02, 22.5], [-1.948, -0.296, 22.507], [-6.966, 4.422, 22.508], [-7.967, -7.856, 22.505], [-2.952, -3.134, 22.506], [-7.97, 1.588, 22.505], [-4.963, 0.648, 22.507], [-3.959, -5.964, 22.504], [-8.972, -1.244, 22.505], [-5.966, -2.187, 22.505], [-2.951, 1.591, 24.356], [-3.958, -10.689, 24.357], [-8.972, -5.965, 24.356], [-3.956, -1.243, 24.356], [-0.944, -2.188, 24.358], [-5.966, 2.533, 24.358], [-4.963, -4.079, 24.356], [-1.948, -5.02, 24.355], [-6.969, -0.3, 24.357], [-5.963, -6.91, 24.357], [-2.954, -7.855, 24.355], [-7.969, -3.132, 24.356], [-4.958, -8.798, 24.694], [-9.978, -4.077, 24.695], [-6.968, -5.022, 24.692], [-1.95, -0.3, 24.693], [-6.964, 4.424, 24.695], [-7.972, -7.855, 24.693], [-2.955, -3.132, 24.693], [-7.971, 1.589, 24.692], [-4.958, 0.646, 24.694], [-3.955, -5.965, 24.695], [-8.978, -1.245, 24.693], [-5.962, -2.188, 24.692], [-2.951, 1.59, 26.615], [-3.956, -10.689, 26.614], [-8.974, -5.966, 26.617], [-3.958, -1.244, 26.619], [-0.944, -2.188, 26.612], [-5.965, 2.533, 26.616], [-4.962, -4.078, 26.617], [-1.949, -5.021, 26.612], [-6.966, -0.3, 26.613], [-5.962, -6.91, 26.62], [-2.955, -7.855, 26.617], [-7.97, -3.132, 26.611], [-4.961, -8.801, 26.954], [-9.977, -4.076, 26.951], [-6.97, -5.024, 26.954], [-1.951, -0.299, 26.949], [-6.964, 4.423, 26.95], [-7.97, -7.856, 26.952], [-2.954, -3.132, 26.948], [-7.973, 1.588, 26.949], [-4.957, 0.647, 26.951], [-3.954, -5.965, 26.952], [-8.976, -1.244, 26.95], [-5.964, -2.19, 26.951], [-2.954, 1.593, 28.802], [-3.954, -10.686, 28.799], [-8.974, -5.969, 28.803], [-3.961, -1.242, 28.803], [-0.946, -2.185, 28.793], [-5.958, 2.532, 28.801], [-4.958, -4.079, 28.803], [-1.956, -5.022, 28.796], [-6.961, -0.3, 28.796], [-5.961, -6.912, 28.806], [-2.959, -7.853, 28.803], [-7.968, -3.134, 28.797], [-4.956, -8.8, 30.348], [-9.984, -4.081, 30.312], [-6.966, -5.037, 30.321], [-1.943, -0.296, 30.317], [-6.962, 4.419, 30.317], [-7.967, -7.853, 30.344], [-2.951, -3.127, 30.333], [-7.973, 1.595, 30.31], [-4.959, 0.645, 30.342], [-3.961, -5.967, 30.342], [-8.979, -1.232, 30.305], [-5.961, -2.187, 30.328]]}}], "notes_on_the_results": {"notes": ["the search could add or remove atoms at the chemical potentials given, as if from a reservoir, and the interface energy includes what that gained; had the two crystals been their only source, with pure elements left over or the alloy's proportions shifted, the same cells would give 2.39 J/m², or less if those elements reacted in turn"]}, "run_times": ["structure search with the learned potential PET-MAD, 3 runs (261 to 345 atoms): 1,357 to 1,669 s each on 16 vCPUs (AMD EPYC).", "r²SCAN relaxation in our DFT code (345 atoms): 1,060 s on 60 vCPUs (AMD EPYC).", "r²SCAN single point in our DFT code (345 atoms): 1,586 s on 60 vCPUs (AMD EPYC)."]}